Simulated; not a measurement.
{"fragment": "HCO", "formula": "CHO", "covered_by": "Cl*, 6 in the cell, or 6.0 a nm²", "face": "Rh(111)", "about": "Part of a network of reactions for the thermal atomic layer deposition of Rh on itself. The slab was cut from the crystal at rev-vdW-DF2's lattice (a = 3.811 Å), and is 6.6 Å thick, with its lowest 50% of atoms held. In rev-vdW-DF2's tests of this slab with Cl, CO and an adatom, a finer k-mesh than the energies' moved an energy of adsorption by up to 0.01 eV (0.6%), a wider cell (where the site was the same) by 0.04 eV (2.1%), and more held layers by 0.06 eV (3.0%), where the percentages are of those energies' mean size. The clean slab has no moment in rev-vdW-DF2, but r²SCAN+rVV10 has a magnetic state that is 3 meV an atom lower, which isn't used.", "method": "Plane-wave PAW DFT in our DFT code. rev-vdW-DF2 made the structures and vibrations, from starts that learned potentials proposed, and r²SCAN+rVV10, optB88-vdW and RPBE are single points on those structures. optB88-vdW is close kin to rev-vdW-DF2, so their agreement shows little. RPBE has no dispersion, so it binds large fragments too weakly, to the slab and to each other. A star marks what is adsorbed. Energies are electronic, with no zero-point energy unless they say so. PET-MAD ran with D3 dispersion. The slab is Rh64, with its lowest 32 atoms held, in a cell of 1.01 nm² by 22.5 Å, with a dipole correction. Its k-mesh is 2×2 shifted for structures and 3×3 shifted for energies, which are extrapolated from a Gaussian smearing of 0.2 eV. Each energy had a search for lower electronic states. rev-vdW-DF2's also tested for a magnet, and the other methods have spin only where it found one. In a bond or a structure the slab's atoms are marked (s) and the layer's (l), and z is from the slab's highest atom under the layer alone. Atoms count as bonded within 1.22 times the sum of their covalent radii plus 0.1 Å, and hollows of different stacking aren't told apart. Wavenumbers are with the slab held still, so by the reduced mass the stretch of a bond to one of its atoms is too low, by up to about half where that atom is much the lighter. The layer is held still too, so the stretch of a heavy atom's bond to one of its light atoms can be several times too low. The layer's copies are spectators, and whatever the equation names is added to them. Every structure has that same count, which stay whole on the slab but are arranged anew, and its energy is taken against the layer alone, as its own search arranged it, which needn't be the lowest way. What is added can squeeze the spectators into the rest of a small cell, which can cost more than on a wide face at this coverage. Only a metal atom that is added, bare or in a complex, may bond to spectators, and not if one of its ligands is their like. Any other bond to one counts as another species, and so as another step. Whether such a layer would form, or last at a process's temperature, isn't tested here.", "the_layer_alone_in_rev-vdW-DF2": {"copies_by_their_bonds": {"Cl to 3 Rh": 4, "Cl to 2 Rh": 2}}, "known_errors": ["Against 9 binding energies of H, O and small molecules on Ru, Rh and Ir, derived from measurements, the mean absolute error was 0.33 eV (29% of the mean size) in rev-vdW-DF2, 0.49 (43%) in r²SCAN+rVV10, 0.33 (29%) in optB88-vdW and 0.29 (25%) in RPBE. In rev-vdW-DF2, all of them were too strong. RPBE's error is mostly that of NH₃ and two alkanes, which it binds too weakly or not at all. In rev-vdW-DF2, 7 differences between them of over 0.2 eV (0.61 on average) were 25% off, and 100% had the right sign. So rev-vdW-DF2 missed our pass mark (0.2 eV and 25%, with differences under 50% off and 85% right in sign). Trends between faces are barely tested. No measured case had a halogen, a precursor or a large ligand, or was on Mo or a compound.", "That check is of clean faces. Among spectators only two values were checked, water's binding among O on Ru and CO's barrier to burning among O on Rh (with 0.44 of a layer, against the measured 0.5), and the mean absolute error was 0.18 eV (20% of the mean size) in rev-vdW-DF2, 0.33 (37%) in r²SCAN+rVV10, 0.18 (21%) in optB88-vdW and 0.27 (30%) in RPBE. These are too few for a pass.", "A lower arrangement may exist. A fragment that is no step's reactant has seldom had such a start.", "Of 161 random states and tops on covered faces, a search twice as long from another seed found one lower by over 0.1 eV for 29 (18%), by 1.12 eV at most, and only a higher one for 25. It found one for 1 of the 2 that had none.", "In 14 random cases with no spin in the narrower cells, VASP's r²SCAN+rVV10 gave the saddles' heights over their two ends within 0.008 eV of this program's on average (1.0% of their mean size), and 0.04 eV at worst."], "search": "The learned potential PET-MAD relaxed 72 starts, and then 32 changes to the lowest. Some were set aside, as it bonded to a spectator (17 starts); it broke up (5 starts). Another learned potential relaxed the lowest again. DFT relaxed 5 of the proposed structures.", "reaction": "CH4(g) + H2O(g) → HCO* + 2.5 H2(g)", "its_energy_eV": {"covered": {"rev-vdW-DF2": 1.49, "r²SCAN+rVV10": 1.59, "optB88-vdW": 1.44, "RPBE": 2.29, "range": "0.85 eV, 50% of their mean size (0.15 eV without RPBE)", "signs": "agree"}, "clean": {"rev-vdW-DF2": 1.21, "r²SCAN+rVV10": 1.28, "optB88-vdW": 1.18, "RPBE": 1.91}}, "rise_from_the_clean_face_eV": {"rev-vdW-DF2": 0.29, "r²SCAN+rVV10": 0.31, "optB88-vdW": 0.26, "RPBE": 0.38, "range": "0.12 eV, 39% of their mean size (0.05 eV without RPBE)", "signs": "agree"}, "in_rev-vdW-DF2": {"bonded": "C to 3 Rh; O to 1 Rh", "bonded_on_the_clean_face": "C to 2 Rh; O to 1 Rh", "bonds_to_the_slab_Å": {"C1–Rh(s)": [2.08, 2.11, 2.51], "O3–Rh(s)": [2.08]}, "own_bonds_Å": {"C1–H2": 1.11, "C1–O3": 1.28}, "bader_charge_e": -0.32, "bader_charges_e": {"C1": 0.57, "H2": 0.09, "O3": -0.98}, "work_function_eV": {"the_layer_alone": 5.45, "with_it": 5.49}, "wavenumbers_cm-1": "201 214 356 369 531 804 1174 1287 2893", "to_the_nearest_spectators_Å": ["C1–Cl(l) 3.05", "C1–Cl(l) 3.16", "H2–Cl(l) 3.26"], "structure_Å": "C1 0.00 0.00 1.67; H2 -0.62 0.36 2.52; O3 1.08 -0.63 1.97; Rh(s) -1.08 -0.87 0.12; Rh(s) 1.61 -0.93 -0.01; Rh(s) 0.28 1.43 0.15; Cl(l) 1.01 2.85 2.03; Cl(l) -2.65 -1.70 1.87; Cl(l) -2.57 2.89 1.86"}, "doubts": ["Some of these results are doubtful; see the notes after them."], "notes_on_the_results": {"doubts": ["In rev-vdW-DF2 1 of 3 starts of HCO* on the clean face didn't stay as they were. The lowest of those became CO* + H*, 1.05 eV below the given state, which may be short-lived."]}, "run_times": ["a search for a fragment's layers with the learned potential PET-MAD (80 atoms): 1,320 s on 16 vCPUs (AMD EPYC).", "anneals by molecular dynamics, and relaxations with a learned potential, and not DFT (70 atoms): 82 s on one shared H100.", "relaxations with a learned potential, and not DFT, 2 runs (70 to 73 atoms): 1 to 2 s each on one shared H100.", "rev-vdW-DF2 relaxation of a slab in our DFT code, 9 runs (70 to 73 atoms): 43 to 309 s each on 16 vCPUs (AMD EPYC, Intel Xeon).", "rev-vdW-DF2 single point on a slab in our DFT code, with a search for lower electronic states, 4 runs (70 to 73 atoms): 22 to 918 s each on 16 vCPUs (AMD EPYC, Intel Xeon).", "a search for a fragment's poses with the learned potential PET-MAD (67 atoms): 134 s on 16 vCPUs (AMD EPYC).", "a search for a fragment's poses among spectators with the learned potential PET-MAD (73 atoms): 259 s on 16 vCPUs (AMD EPYC).", "r²SCAN+rVV10 single point on a slab in our DFT code, with a search for lower electronic states, 2 runs (70 to 73 atoms): 106 to 198 s each on 16 vCPUs (AMD EPYC).", "optB88-vdW single point on a slab in our DFT code, with a search for lower electronic states, 2 runs (70 to 73 atoms): 40 to 77 s each on 16 vCPUs (AMD EPYC).", "RPBE single point on a slab in our DFT code, with a search for lower electronic states, 2 runs (70 to 73 atoms): 27 to 38 s each on 16 vCPUs (AMD EPYC).", "rev-vdW-DF2 force constants of an adsorbate by finite differences in our DFT code (73 atoms): 377 s on 16 vCPUs (Intel Xeon)."]}